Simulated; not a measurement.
{"formula": "Eu3NbO6", "space_group": "P2_1/c", "property": "surface energy and work function", "of": {"face": "(0 0 1)", "terminations": ["O, with 2 Eu at 0.20 Å beneath it as cut", "O, with O at 0.13 Å and EuNb at 0.58 Å beneath it as cut"]}, "method": {"name": "r²SCAN on a slab", "program": "dft", "known_error": "In our r²SCAN tests on four faces of Fe and Ni, work functions were 0.25 to 1.0 eV too low, and Fe's mean surface energy matched measurement; other magnets' are untested."}, "notes": ["The slab was started in the crystal's magnetic order, and no other was tried at the face.", "Its f electrons can settle in other orbitals than the crystal's, which isn't checked directly. In our tests that moved a metal's surface energy by about 0.1 J/m², and made an oxide's far too high.", "The surface stress is rough: in our test on one face of a metal, it went from 0.8 to 1.9 N/m with the mesh and the thickness.", "The moments are sizes, for each element's outermost atoms, however deep those lie. Each is within a sphere whose radius is about 0.4 of its atom's shortest bond, so a change in that bond at the face changes the value by that alone.", "The cut breaks 20.3 Eu–O (2.39 to 3.07 Å) and 2.9 Nb–O (2.01 Å) bonds per nm², for the two new faces together.", "The slab's two sides differ, so its energy and stress are their means, and any pair of numbers is in the order of the terminations.", "The slab is bare and stoichiometric. A learned potential (PET-OMat) chose its cut and starting positions, from which r²SCAN relaxed it, with its middle held. A reconstruction may have been missed, and no other thickness was tried.", "The remaining notes are on the crystal's structure and ground state.", "r²SCAN can make the volume of a compound of divalent Eu 5% too small.", "r²SCAN puts europium's filled 4f states too high, so the real gap may be much wider than r²SCAN's.", "r²SCAN can choose the wrong magnetic order, or give one to a crystal that really has none."], "caution": "The crystal's structure or ground state is in some doubt; see the notes after the results.", "structure": {"cell": {"a": 5.75, "b": 6.009, "c": 10.078, "beta": 124.76}, "sites": [["Eu", "2a", 0, 0, 0], ["Eu", "4e", 0.2633, 0.0567, 0.7456], ["Nb", "2d", 0.5, 0, 0.5], ["O", "4e", 0.1573, 0.0508, 0.274], ["O", "4e", 0.2732, 0.6786, 0.0546], ["O", "4e", 0.3983, 0.2233, 0.07]], "relaxed_in": "r²SCAN", "starting_structure": "a calculated one from the Materials Project", "slab": {"atoms": 40, "thickness_A": 16.6, "surface_cell": {"a": 5.75, "b": 6.01, "gamma": 90.0}}}, "values": {"mean_surface_energy_J_per_m2": 1.05, "work_function_eV": [1.7, 3.0], "mean_tensile_surface_stress_averaged_over_directions_N_per_m": 0.5, "outer_atoms_move_out_from_slab_middle_A": [{"O": -0.08}, {"O": -0.01}], "moment_within_spheres_of_topmost_atoms_μB": [{"Eu": 6.48}, {"Eu": 6.41}], "their_moment_within_spheres_in_the_crystal_μB": [{"Eu": 6.49}, {"Eu": 6.34}]}, "ground_state": {"method": "r²SCAN", "program": "dft", "energy_above_hull_meV_per_atom": 0, "magnetic_order": "ferromagnetic", "kind_of_order_is_decided_in_this_method": false}, "notes_on_the_results": {"notes": ["The remaining notes are on the crystal's structure and ground state.", "Its Eu has a moment of about 6 μB, which marks it as trivalent, or nearly so. The real trivalent ion has no moment in its ground state, since its orbital moment, which is left out here, cancels its spin. r²SCAN also puts its one empty majority-spin 4f level at or just above the Fermi level, which closes any real gap or makes it far too narrow.", "The magnetic order is undecided, since the lowest states are too close to rank with confidence."]}, "run_times": {"this_property": ["The learned potential PET-OMat, first guess at the structure, which DFT may not use (20 atoms): 9 s on 4 vCPUs (AMD EPYC).", "The learned potential PET-OMat, screening and relaxations of candidate slabs, 4 runs (at most 96 atoms): from 99 s (1 face) to 8.2 min (14 faces) on 16 vCPUs (AMD EPYC), summing to 15 min.", "r²SCAN relaxation in a fixed cell, 3 runs (40 atoms, spin-polarised, cell with vacuum, 6 steps): from 2.6 min (30 k-points) to 6.7 min (42 k-points) on 16 vCPUs (AMD EPYC), summing to 13 min.", "r²SCAN single point, 3 runs (40 atoms, spin-polarised, cell with vacuum): from 2.6 min (63 k-points) to 15 min (90 k-points) on 16 vCPUs, summing to 22 min.", "r²SCAN single point, 3 runs (20 atoms, spin-polarised): from 2.1 min (720 k-points) to 2.5 min (756 k-points) on 16 vCPUs, summing to 6.8 min.", "Together these used 15 vCPU-hours.", "These runs were for 3 cuts of its faces together."]}}